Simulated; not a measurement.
{"formula": "ZrFeIr", "space_group": "Imma", "property": "Bader charges", "method": {"name": "r²SCAN, with Bader's analysis of the density", "program": "our DFT code", "known_error": "In our tests on over 100 crystals, our DFT code's and VASP's mean charges of an element differed by 0.01 e in the median, and by about 0.3 e at most, in perchlorates, where our DFT code's match a calculation with all the electrons."}, "notes": ["A Bader charge is not an oxidation state: in a salt it's usually smaller, and in an alloy it also counts how the atoms share the space.", "Our own script averages the atoms' charges, and gives any maximum of the density on a bond between two like atoms of a non-metal or metalloid to those atoms.", "Electrons between the atoms, as in an electride, count as an atom's unless the density has a maximum there.", "The values leave out spin–orbit coupling.", "The remaining notes are on the crystal's structure and ground state.", "r²SCAN puts the magnetic metals Cr, Fe and Co too low in energy beside many of their compounds, so one that has been made can seem unstable, most of all where that element is among its competing phases.", "r²SCAN can give a metal moments that are too large, or that the real one lacks, and can choose the wrong order."], "caution": "The crystal's structure or ground state is in some doubt; see the notes after the results.", "values": {"mean_charges_e": {"Zr": 1.59, "Fe": 0.06, "Ir": -1.65}, "mean_basin_volumes_Å3": {"Zr": 13.7, "Fe": 12.6, "Ir": 21.4}}, "structure": {"cell": {"a": 4.912, "b": 5.39, "c": 7.196}, "sites": [["Zr", "4e", 0, 0.25, 0.622], ["Fe", "4c", 0.25, 0.25, 0.25], ["Ir", "4a", 0, 0, 0]], "relaxed_in": "r²SCAN", "starting_structure": "a calculated one from the Open Quantum Materials Database"}, "ground_state": {"method": "r²SCAN", "program": "our DFT code", "energy_above_hull_meV_per_atom": 22, "magnetic_order": "antiferromagnetic"}, "notes_on_the_results": {"notes": ["The remaining notes are on the crystal's structure and ground state.", "In its magnetic order, a distortion strains the crystal by up to 0.3%, which is averaged out in the structure that is given."]}, "run_times": {"this_property": ["Our DFT code, r²SCAN single point with Bader charges (12 atoms, 500 k-points, spin-polarised): 44 s on 16 vCPUs (AMD EPYC)."]}}